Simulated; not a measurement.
{"formula": "Ba2NpVO6", "space_group": "Fm-3m", "property": "refractive index and optical absorption", "method": {"name": "r²SCAN by independent particles, moved to HSE06's gap, without excitons, local fields, phonons or spin–orbit coupling", "program": "dft", "known_error": "We have no test on magnets, and in our tests on 54 other crystals with direct gaps over 1.2 eV, it missed the refractive index measured below the gap by 3% on average."}, "notes": ["Spin–orbit coupling, which is left out, splits a partly filled f shell, and may change the gap and this spectrum markedly.", "HSE06 can hold up moments and open a false gap in a compound that is really a metal, as many with one d electron or a mixed valence are.", "The onsets share the error of HSE06's gap. We have no test on such magnets, and in our tests on four magnetic dioxides of actinides HSE06 missed the measured gap by 0.3 eV on average.", "The remaining notes are on the crystal's structure and ground state.", "A partly filled 5f shell has several states in r²SCAN, and a calculation can end in one that is up to 0.1 eV per atom above the lowest, with another gap and another ranking of the magnetic orders.", "The ground state's moments on neptunium are the spins alone, without the orbital moments that spin–orbit coupling brings. The real moments on neptunium, and their order, may be quite different, or they may vanish.", "r²SCAN puts the filled 5f levels of neptunium too high and the empty ones too low, so the real gap may be much wider than r²SCAN's, as it was by 1.5 to 2 eV in our tests of three dioxides.", "r²SCAN can choose the wrong magnetic order, or give one to a crystal that really has none."], "caution": "Some of these results are doubtful; see the notes after them.", "values": {"refractive_index_at_long_wavelengths": 2.43, "electronic_permittivity": 5.95, "refractive_index_at_589_nm": 3.85, "abbe_number": null, "onset_of_direct_absorption_at_1_per_μm_eV": 2.03, "onset_above_band_gap_eV": 0.23, "onset_of_direct_absorption_at_10_per_μm_eV": 2.1, "direct_absorption_at_589_nm_per_μm": 12, "efficiency_of_an_ideal_solar_cell_0.5_μm_thick_by_direct_absorption_percent": 19.5}, "structure": {"cell": {"a": 8.34}, "sites": [["Ba", "8c", 0.25, 0.25, 0.25], ["Np", "4a", 0, 0, 0], ["V", "4b", 0.5, 0.5, 0.5], ["O", "24e", 0.2614, 0, 0]], "relaxed_in": "r²SCAN", "starting_structure": "a calculated one from the Alexandria database"}, "ground_state": {"method": "r²SCAN", "program": "dft", "energy_above_hull_meV_per_atom": 49, "magnetic_order": "ferrimagnetic"}, "notes_on_the_results": {"notes": ["Every transition is moved up by 1.35 eV, which makes the least direct gap 1.93 eV, as in HSE06. The band gap in HSE06 is 1.80 eV, and without a phonon or the flip of a spin nothing is absorbed between the two.", "The transition across r²SCAN's least direct gap is forbidden or nearly so: its Kane energy 2|p|²/m is under 0.01 eV. The first transition at that point whose mean Kane energy is 1 eV or more lies 2.68 eV higher.", "The polarisations' onsets lie close together: their spread, from where one reaches 1 per μm to where all do, is 0.05 eV.", "Up to 9 eV, the mean ε₂, smoothed by 0.1 eV, has peaks of 10 at 2.2 eV, 1.9 at 2.9 eV and 4.2 at 6.1 eV.", "Light of 589 nm lies above the direct gap, so the index there is the real part of a complex one, which we haven't tested and which can change fast with the wavelength. The mean index doesn't rise from 656 nm to 486, where it is 2.95 and 1.71, so it has no Abbe number.", "The mean indices, the absorption, its onsets and the efficiency are from n and k averaged over the three principal polarisations, whose permittivities are the eigenvalues of the complex tensor. The electronic permittivity is the mean of those eigenvalues in the static limit, and so needn't be the mean index squared. At 589 nm the three polarisations have indices of 2.56, 2.56 and 6.43, and coefficients 4πk/λ of 3.8, 4.3 and 27 per μm. Where the polarisations differ much, a real film or powder can be far from their mean, depending on its grains' size and orientation.", "Sunlight (AM1.5G) offers 19.7 mA/cm² above the band gap of 1.80 eV, of which a film 500 nm thick on a mirror, with no reflection at its front, absorbs 14.2 by direct transitions. With only the radiative loss of a perfect absorber with that gap, a film's efficiency would be 19.5%. That is as uncertain as the absorption near the edge.", "The shift exceeds the gap that it corrects, so the strength of the absorption near the edge is uncertain. Where that absorption is strong, the index is uncertain too, even at long wavelengths. In a magnet one shift for all transitions is crude, and those within an ion's own shell, which colour many such crystals, are missing. Its magnetic order, with its orbitals, has less symmetry than the given structure, and so adds to any difference between polarisations. Domains, or warmth, would average that part out. With Np, spin–orbit coupling could lower the edge by anything from almost nothing to about 1.2 eV, and no value from this spectrum is corrected for that. If p, d or f levels of Np form a band edge, spin–orbit coupling mixes them, which can brighten a weak or forbidden transition, though not one that parity forbids. r²SCAN misplaces the f levels of Np, so the transitions from or to them are unreliable.", "The order of its spins splits polarisations that the given structure makes alike, so the spread of the onsets is unsure, and the birefringence may owe something to that order.", "The remaining notes are on the crystal's structure and ground state.", "A distortion to a lower symmetry strains the crystal by up to 0.9% and shifts atoms by up to 0.09 Å, which is averaged out in the structure that is given."]}, "run_times": {"this_property": ["HSE06 single point with band energies, 2 runs (20 atoms, 24 k-points, bands at 6 k-points, spin-polarised): 7.4 to 7.6 min each on 16 vCPUs (AMD EPYC).", "PBEsol+U single point, 2 runs (20 atoms, 8 k-points, spin-polarised): 39 to 49 s each on 4 vCPUs (Intel Xeon).", "PBEsol+U search for the lowest filling of the orbitals (20 atoms, 8 k-points, spin-polarised, light settings): 7.4 min on 4 vCPUs (Intel Xeon).", "r²SCAN single point with independent-particle optics, 2 runs (20 atoms, 294 k-points, spin-polarised): 3.1 min (1 k-point for the optics, 81 empty bands) and 64 min (116 empty bands, k·p interpolation between the k-points) on 16 vCPUs (Intel Xeon).", "Together these used 23 vCPU-hours."]}}